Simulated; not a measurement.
{"formula": "GaAl3Sb4", "space_group": "P-43m", "property": "barrier to an ion's migration", "of": {"ion": "Al", "charge": 3, "mechanism": "vacancy", "path": "the easiest"}, "method": {"name": "r²SCAN+rVV10 in a supercell, on paths from nudged elastic bands in the learned potential PET-MAD", "program": "The DFT code, with UPET 0.3.1 and ASE 3.30 for the paths"}, "notes": ["The barrier is the least energy, above the lowest form of one isolated vacancy, at which the hops that were found join into an endless path. The energy to make the vacancy, its binding to other defects, and zero-point motion are left out.", "The supercell has 64 atoms and repeats every 12.3 Å, with the crystal's lattice held. The vacancy is made by removing Al³⁺, against a uniform background charge, so no polaron goes with it. A real vacancy may take a lower charge than that.", "The potential's own values and the size corrections come from structures that the learned potential PET-MAD relaxed and DFT didn't. The potential was trained on r²SCAN, and has no notion of charge.", "Each energy has its own size correction, for the strain between the defect and its periodic copies, which the potential finds in a cell of 256 atoms. By a sum over point charges, the charge's interaction with its copies makes the barrier too high by about 1.0 eV divided by the static permittivity, which wasn't calculated.", "Fixed settings of the search for hops, unless a run says otherwise: BFGS relaxes the defect's forms to 0.015 eV/Å or for 150 steps, whichever comes first. A band starts with 5 to 9 images between its ends, and has springs of 1 eV/Å² and the improved tangent. FIRE moves it to 0.3 eV/Å or for 25 steps, and then, with its top image climbing and looser limits for the others, to 0.04 eV/Å or for 80 steps. A band that passes a resting place is split there. A top image that hasn't settled is then moved on its own, by BFGS. A hop is given up if its ends relax to other places, if over 0.12 eV/Å is left on its top image, or if an atom jumps over 2.2 Å between images. In a larger cell BFGS relaxes each form and saddle to 0.01 eV/Å or for 110 steps, with a saddle kept from moving along its band. Any band still running 120 minutes into the search is stopped, and so is any relaxation at 180 minutes.", "Fixed settings of DFT's correction of a hop: it takes up to 10 quasi-Newton steps, which start from the potential's force constants and move no atom over 0.2 Å. They end once the next is predicted to change the energy by under 0.02 eV, or 0.06 after the last that is allowed, and that change is added. A saddle whose first forces reach 0.15 eV/Å (rms) is also tested by a step off it, if any step is left.", "The values leave out spin–orbit coupling.", "The remaining notes are on the crystal's structure and ground state.", "Without spin–orbit coupling, a narrow gap in r²SCAN+rVV10 of a compound of Sb, Te, Hg or Tl can be too wide as well as too narrow.", "With spin–orbit coupling a gap in r²SCAN+rVV10 is usually too narrow, so it needn't be nearer the real one than the gap without."], "caution": "Some of these results are doubtful; see the notes after them.", "values": {"barrier_eV": 1.71, "path_crosses_the_crystal": "in all three directions", "hops_calculated_in_DFT": [{"between": "two Al sites", "length_Å": 4.35, "direction": "along ⟨110⟩", "saddle_above_the_lowest_form_eV": 1.71}], "neighbours_of_the_moving_ion": {"at_the_limiting_saddle": "3 Sb at 2.54 to 2.72 Å, 2 more Sb at 3.44 Å, 1 Al at 3.55 Å and 1 Ga at 3.56 Å", "nearest_other_atom_there": "Sb at 3.89 Å", "nearest_Sb_there_had_they_not_moved": "2.24 to 2.81 Å", "nearest_Sb_when_it_is_on_its_lattice_site": "4 at 2.66 Å"}, "size_correction_in_the_barrier_eV": 0.04, "by_the_learned_potential_alone": {"barrier_eV": 1.39, "energies_along_the_limiting_hop_without_size_correction_eV": [0.0, 0.18, 0.7, 1.17, 1.31, 1.26, 1.31, 1.36, 0.99, 0.26, 0.0], "limiting_hop_bows_by_Å": 0.9}}, "structure": {"cell": {"a": 6.146}, "sites": [["Ga", "1a", 0, 0, 0], ["Al", "3c", 0, 0.5, 0.5], ["Sb", "4e", 0.2494, 0.2494, 0.2494]], "relaxed_in": "r²SCAN+rVV10", "starting_structure": "an ordered model of a disordered alloy, made by putting other elements into a structure from the Materials Project or the Crystallography Open Database and relaxing it with the learned potential PET-OMat"}, "ground_state": {"method": "r²SCAN+rVV10", "program": "dft", "energy_above_hull_meV_per_atom": 2, "magnetic_order": "none"}, "notes_on_the_results": {"notes": ["In the potential, and before any correction for the cell's size, the limiting hop has a resting place on the way, 0.10 eV below the saddle.", "On the potential's vacancy and saddle, r²SCAN+rVV10 found forces of 0.17 eV/Å (rms). Relaxing them in r²SCAN+rVV10 moved atoms by up to 0.37 Å. That took 1 step for the vacancy and 2 steps for the saddle.", "In the supercell the potential has 1.36 eV for the saddle that limits its own easiest path, and on the same structures, with no atom moved, a second potential, PET-OMat, has 1.25 eV.", "The search follows a limited number of forms and hops, and can miss a lower path. Of 3 candidate hops, 1 was followed to a saddle."]}, "run_times": {"this_property": ["The learned potential PET-MAD, relaxations and nudged elastic bands for a vacancy's hops (63 atoms, at least 1 path, minima and saddles relaxed again with 255 atoms): 2.1 min on 16 vCPUs (AMD EPYC).", "The learned potential PET-MAD, finite-difference Hessian to precondition DFT's steps, 2 runs (63 atoms): 38 to 40 s each on 4 vCPUs (Intel Xeon).", "r²SCAN+rVV10 single point, 6 runs (63 atoms, 4 k-points, charged cell): 13 to 20 s each on 16 vCPUs (AMD EPYC), summing to 1.7 min.", "Together these used 66 vCPU-minutes."]}}